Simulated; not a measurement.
{"formula": "CH4N5Cl", "space_group": "Cc", "property": "orbital make-up of the electronic states", "method": {"name": "r²SCAN+rVV10, with Löwdin's projections of the states", "program": "our DFT code", "known_error": "In our tests on 61 crystals, our DFT code and VASP agreed within 0.05 eV on a centre and 1 point on a share nine times in ten, but another choice of orbitals often changes a share by 10 to 60% of itself, and typically moves a centre by 0.1 eV, or by 0.3 for an early metal's d and 0.7 for a metal's p."}, "notes": ["Our DFT code projects the states on free atoms' orbitals, made orthogonal by Löwdin's method, and our own script averages over energy, so counts and shares are approximate.", "A shell's centre is the mean energy of the middle 80% of its filled states, over all its element's atoms, and its marks are the means around their 10% and 90% points. Its count includes its share of the bonds, so a formally empty shell has one too.", "What a shell has below the lowest energy that is counted, as in the 2s bands of N, O and F, is left out, so its count can be short.", "Energies are from the valence-band top, and states are counted down to −12 eV. A shell may have gaps between its marks, so its centre is a mean and needn't be a level. Weight in a distant band can pull a mark far out, and the centre too.", "The shares of the highest filled and the lowest empty state are means over any states that are degenerate with them. Those within 0.3 eV can differ, since a flatter band nearby can outweigh that state.", "The rest of the states lies in shells that aren't named, such as most elements' outer s, or in no orbital, as between the atoms.", "The remaining notes are on the crystal's structure and ground state.", "In a crystal of molecules, the gap in r²SCAN+rVV10 was typically 35 to 45% narrower than by G₀W₀ in our tests."], "values": {"filled_shells": {"C 2p": {"electrons_per_atom": 1.7, "centre_eV": -6.26, "lower_mark_eV": -9.2, "upper_mark_eV": -4.2}, "H 1s": {"electrons_per_atom": 0.5, "centre_eV": -7.21, "lower_mark_eV": -9.4, "upper_mark_eV": -5.0}, "N 2p": {"electrons_per_atom": 3.3, "centre_eV": -5.0, "lower_mark_eV": -8.5, "upper_mark_eV": -0.8}, "Cl 3p": {"electrons_per_atom": 5.7, "centre_eV": -0.35, "lower_mark_eV": -0.8, "upper_mark_eV": -0.1}}, "shares_within_0.3_eV_of_the_valence_band_top_percent": {"Cl 3p": 84, "N 2p": 15, "the rest": 1}, "shares_within_0.3_eV_of_the_conduction_band_bottom_percent": {"N 2p": 87, "C 2p": 4, "H 1s": 1, "Cl 3p": 1, "the rest": 8}, "shares_of_the_highest_filled_state_percent": {"Cl 3p": 86, "N 2p": 12, "the rest": 1}, "shares_of_the_lowest_empty_state_percent": {"N 2p": 86, "C 2p": 6, "Cl 3p": 1, "H 1s": 1, "the rest": 7}}, "structure": {"cell": {"a": 4.906, "b": 10.819, "c": 9.474, "beta": 95.76}, "sites": [["C", "4a", 0, 0.0547, 0], ["H", "4a", 0.1629, 0.2233, 0.0303], ["H", "4a", 0.2023, 0.4946, 0.1189], ["H", "4a", 0.2807, 0.1418, 0.8875], ["H", "4a", 0.2975, 0.3473, 0.6361], ["N", "4a", 0.1755, 0.1426, 0.9758], ["N", "4a", 0.2057, 0.086, 0.3745], ["N", "4a", 0.3139, 0.4314, 0.5893], ["N", "4a", 0.3756, 0.1256, 0.3177], ["N", "4a", 0.4979, 0.4408, 0.9331], ["Cl", "4a", 0.4713, 0.156, 0.6944]], "relaxed_in": "r²SCAN+rVV10", "starting_structure": "a measured one from the Crystallography Open Database"}, "ground_state": {"method": "r²SCAN+rVV10", "program": "our DFT code", "energy_above_hull_meV_per_atom": 262, "magnetic_order": "none"}, "notes_on_the_results": {"notes": ["The remaining notes are on the crystal's structure and ground state.", "Its volume ends 6% smaller than in the measured structure from which it began. The calculation leaves out thermal and zero-point expansion."]}, "run_times": {"this_property": ["Our DFT code, r²SCAN+rVV10 single point with density of states (22 atoms, 108 k-points, 1,014-point k-mesh for the density of states): 38 s on 16 vCPUs (AMD EPYC)."]}}